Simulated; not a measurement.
{"formula": "HfTi3Se", "space_group": "Pnma", "property": "magnetic ground state among collinear orders", "method": {"name": "r²SCAN", "program": "dft", "known_error": "On metals with no moment on V to Ni or in an f shell in our tests, it told rightly whether a magnet has a net moment or is an antiferromagnet in 4 of 7, gave moments to 7 of 18 that have no magnetic order, and made weak magnets' moments several times too large. Its competing phases and elements may have used any of our builds. Put on one zero, their energies agreed within 0.13 meV per atom in nine of ten, but about one magnetic run in fifty ended in another state."}, "notes": ["The moments are spins alone, and a site's is that within a sphere whose radius is about 0.4 of its atom's shortest bond.", "A label such as Ti1 counts that element's sites, in the structure's order.", "The values with spin–orbit coupling rest on a further run, with no atom moved and the spins started along c. All the others leave it out.", "r²SCAN can give a metal moments that are too large, or that the real one lacks, and can choose the wrong order."], "caution": "Some of these results are doubtful; see the notes after them.", "values": {"magnetic_order": "antiferromagnetic", "kind_of_order_is_decided_in_this_method": true, "net_moment_μB_per_formula_unit": 0.0, "site_moments_μB": {"Hf": [0.06, -0.06], "Ti1": [0.04, -0.04], "Ti2": [0.09, -0.09], "Ti3": [0.6, -0.6]}, "with_spin_orbit": {"sizes_of_spin_moments_μB": {"Ti": {"from": 0.03, "to": 0.6}}}, "without_it_on_the_same_k_points": {"sizes_of_spin_moments_μB": {"Ti": {"from": 0.04, "to": 0.6}}}, "list_of_orders": [{"order": "the ground state's order (spins opposed in all of the Ti3–Ti3 pairs at 3.43 Å, none at 4.43 Å, half at 5.58 Å and all at 5.60 Å)", "energy_meV_per_magnetic_atom": -9.7}, {"order": "spins opposed in none of the Ti3–Ti3 pairs at 3.43 Å, all at 4.43 Å, all at 5.58 Å and all at 5.60 Å", "energy_meV_per_magnetic_atom": -7.3}, {"order": "spins opposed in none of the Ti3–Ti3 pairs at 3.43 Å, all at 4.43 Å, none at 5.58 Å and all at 5.60 Å", "energy_meV_per_magnetic_atom": -5.2}, {"order": "parallel spins", "energy_meV_per_magnetic_atom": 0}]}, "structure": {"cell": {"a": 8.711, "b": 3.428, "c": 11.802}, "sites": [["Hf", "4c", 0.1554, 0.25, 0.0027], ["Ti", "4c", 0.0626, 0.25, 0.4158], ["Ti", "4c", 0.3291, 0.25, 0.2931], ["Ti", "4c", 0.4244, 0.25, 0.7194], ["Se", "4c", 0.1523, 0.25, 0.6275]], "relaxed_in": "r²SCAN", "starting_structure": "a calculated one from the Alexandria database"}, "ground_state": {"method": "r²SCAN", "program": "dft", "energy_above_hull_meV_per_atom": 50}, "notes_on_the_results": {"notes": ["By their coarse meshes of k-points, the list's energies can be several meV off.", "Spins are opposed in all of the Ti3–Ti3 pairs at 3.43 Å and in none at 4.41 Å. The spins form (010) layers 1.7 Å apart, two up and two down.", "This is the lowest state found from 53 collinear starts. The list's distances and energies, per magnetic atom, are from rougher runs with fewer k-points, on the structure relaxed from parallel spins. With the two compared states relaxed and with the full k-points, this state lies 10.2 meV per magnetic atom below parallel spins. The list leaves out further states, from −1.3 up. The atoms that count as magnetic here are 1/3 of the Ti.", "In its magnetic order, a distortion shifts atoms by up to 0.01 Å, which is averaged out in the structure that is given."]}}